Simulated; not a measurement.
{"formula": "V2Si4O11", "space_group": "P-1", "property": "altermagnetism and spin splitting", "method": {"name": "r²SCAN+U (U = 1 eV on V)", "program": "dft", "known_error": "Its classing of a given order agreed with a second analysis for all 137 antiferromagnets in our tests, so it is as sure as the calculated order and structure."}, "notes": ["These values belong to the calculated collinear order, which may well not be the real one, and another order would have others.", "In the calculated order, spins are opposed in all of the V1–V2 pairs at 3.27 Å and in all of the V2–V2 pairs at 3.36 Å. An element's sites are numbered as they come in the structure. The real crystal's pattern can be another.", "The remaining notes are on the crystal's structure and ground state.", "In our tests on oxides, the gap in r²SCAN with a U missed measured ones by 0.5 eV on average, and was about as often too wide as too narrow.", "r²SCAN+U can choose the wrong magnetic order, or give one to a crystal that really has none."], "caution": "The crystal's structure or ground state is in some doubt; see the notes after the results.", "values": {"is_altermagnet": false, "largest_spin_moment_within_a_sphere_μB": 1.46}, "structure": {"cell": {"a": 6.898, "b": 7.203, "c": 8.527, "alpha": 100.02, "beta": 102.67, "gamma": 102.69}, "sites": [["V", "2i", 0.136, 0.3758, 0.1141], ["V", "2i", 0.3656, 0.6223, 0.8873], ["Si", "2i", 0.01, 0.2116, 0.7246], ["Si", "2i", 0.2789, 0.6205, 0.4801], ["Si", "2i", 0.2723, 0.9832, 0.1073], ["Si", "2i", 0.4494, 0.2242, 0.7124], ["O", "2i", 0.073, 0.4147, 0.8741], ["O", "2i", 0.1398, 0.7713, 0.4405], ["O", "2i", 0.0883, 0.9652, 0.1978], ["O", "2i", 0.1959, 0.7972, 0.9474], ["O", "2i", 0.1736, 0.4215, 0.3369], ["O", "2i", 0.2071, 0.1626, 0.6811], ["O", "2i", 0.3003, 0.5878, 0.662], ["O", "2i", 0.3222, 0.2017, 0.0734], ["O", "2i", 0.4406, 0.581, 0.1299], ["O", "2i", 0.4999, 0.728, 0.453], ["O", "2i", 0.4732, 0.9565, 0.2311]], "relaxed_in": "r²SCAN+U (U = 1 eV on V)", "starting_structure": "a calculated one from the Alexandria database"}, "ground_state": {"method": "r²SCAN+U", "program": "dft", "energy_above_hull_meV_per_atom": 89, "magnetic_order": "antiferromagnetic", "kind_of_order_is_decided_in_this_method": false}, "notes_on_the_results": {"notes": ["It isn't an altermagnet, since an inversion takes one spin's atoms to the other's, which makes the two spins' bands the same at every k-point. None of the orders that were searched is one.", "The remaining notes are on the crystal's structure and ground state.", "The magnetic order is undecided, since the lowest states are too close to rank with confidence.", "The gap depends on the order: in r²SCAN+U and on the same k-points, another state, with a net moment of 4.0 μB per formula unit, has a gap that is 0.16 eV narrower."]}}